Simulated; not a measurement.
{"defect": "a vacancy of O", "passivant": "2 F", "place": "2.5 Å into the monoclinic HfO₂ from interface 1, monoclinic HfO₂(001) under amorphous SiO₂", "stack": "monoclinic HfO₂(001) on amorphous SiO₂", "series": ["the passivants of one O vacancy (at O114, a vacancy of O) in a stack of monoclinic HfO₂(001) on amorphous SiO₂, by the passivant", "2 F at the O vacancy of monoclinic HfO₂ in a stack of monoclinic HfO₂(001) on amorphous SiO₂, by its depth at interface 1, monoclinic HfO₂(001) under amorphous SiO₂"], "model": "The clean cell has 267 atoms and is 11.5 × 11.6 Å in the plane. It repeats 13 Å of monoclinic HfO₂ and 14 Å of amorphous SiO₂, with no vacuum. The periodic stack has 13 Å of monoclinic HfO₂(001), at its own lattice, and 14 Å of amorphous SiO₂, with two abrupt interfaces and no hydrogen. The glass was melted and quenched between the crystal's faces, with springs to keep the crystal whole, on the learned potential NEP89, and then annealed on the learned potential PET-MAD, while a restraint kept the layers from polarising along the normal. This one was chosen from 8 that r²SCAN relaxed, by their energies, gaps, built-in fields and odd coordinations. r²SCAN aged it by keeping whichever of 377 local disturbances lowered it, and relaxed its atoms and its period. It is one model of many possible local structures.", "method": "Plane-wave PAW DFT in our DFT code, with waves that fade out about a cutoff of 510 eV and end at 561, the one k-point (¼, ¼, ¼) and 0.01 eV of Gaussian smearing. The meta-GGA r²SCAN and the screened hybrid HSE06 each relaxed all the atoms, at a fixed lattice. The learned potential PET-MAD, which knows no charge, relaxed 40 starts of the bare defect and 56 with the passivant, and proposed their forms. Rough neutral single points, and then the relaxed states' orbitals, suggested which charges could be stable with the Fermi level between about -0.3 and 5.9 eV on HSE06's scale below. No charge past ±4 was tried, nor past ±2 in a cell that differs from the clean one only by an O atom or an added H. r²SCAN relaxed the likeliest forms, and any that were built by rule, with the charge +2, +1, 0, −1 or −2 when bare and +4, +3, +2, +1 or 0 with the passivant. In each charge that the bare defect or the passivated one held, it also relaxed any new form among the lowest two that another learned potential found from those forms and 32 or more distortions. For the bare and the passivated defect that search had two rounds, whose starts and forms are counted together, repeats included. The second had more and other distortions, and handed up to twice as many forms to r²SCAN. HSE06 relaxed the lowest of them, and further starts. Each charge's lowest state was then solved again with a free spin and a search for lower electronic states. A charge counts only if it stays at the defect, and its periodic images are removed by this study's own solution of Komsa and Pasquarello's model for layered dielectrics. The single points are only of the charges that HSE06 holds. So small a cell can't show a shallow level. A layer's band edges are calculated apart, in the same functional on a k-mesh, and lined up by the potential at its inner atoms. They are the bulk material's, and lack a thin layer's confinement, though a monolayer's are those of the lone sheet. A crystal's have r²SCAN's shift from spin–orbit coupling, which nothing else has, and a glass's lie in the tails of its bands. No energy has vibrations or temperature.", "known_errors": "Against 10 measured activation energies of H₂'s reaction with dangling bonds and of the H's loss, with zero-point terms, HSE06 was 0.35 eV off on average (16% of their size). That missed our marks, but beat predicting no change between like cases. The others' mean misses were: HISS 0.36 eV (17%), r²SCAN 0.39 eV (18%). At the Si and Ge of a channel, its barriers counted from H₂ in the gas were on average 0.33 eV too low (21%), and its energies to free an H atom 0.48 eV too high (18%). Some of the measured barriers count from H₂ dissolved in the oxide, which could move that first error by 0.1 eV (6%) either way. Those are all in Si, SiGe, SiC or SiO₂, and no other material's, passivant's or step's energy was checked. r²SCAN's anharmonic X–H stretches were on average 2.6% from 12 measured ones, some of them on free surfaces. That failed our check, as it did no better between like cases than predicting no change. Against 10 measured levels of dangling bonds at Si and SiC under SiO₂, HSE06 was 0.58 eV off on average (28% of the gap). That failed our check, as it did no better between like cases than predicting no change. On Si its +1/0 levels were on average 0.31 eV too low (28%), and its 0/−1 levels 0.13 eV too high (12%). On SiC those of a C adatom over a second-layer C, which may not be the measured centre, were 2.01 eV too high (62%). Against 46 measured levels of main-group defects in bulk crystals, placed in the middle of such stacks' channels, HSE06 gave a value for 43, and was 0.13 eV off on average (7% of the gap). That missed our marks, but beat predicting no change between like cases. Against 24 measured levels of transition metals placed likewise, HSE06 was 0.18 eV off on average (13% of the gap). That passed our check. Against 9 measured levels in insulators, which are less surely assigned, HSE06 gave a value for 7, and was 0.54 eV off on average (8% of the insulator's calculated gap), mostly too low. That missed our marks, but beat predicting no change between like cases. Against 36 measured valence offsets at insulators, HSE06 was 0.73 eV off on average (36% of their size), mostly too low. That missed our marks, but beat predicting no change between like cases. HSE06's isotropic hyperfine couplings were a median of 22% from 9 measured ones. That missed our marks, but beat predicting no change between like cases. This stack's HSE06 barrier for holes from monoclinic HfO₂ into amorphous SiO₂, as a mean over its interfaces, is 0.44 eV (43%) under the median of 2 laboratories' measurements. A 4×4 k-mesh moved r²SCAN's formation energies of seven defects by up to 0.03 eV (about 1%) in a stack on Si that is 12 Å wide, and a Si vacancy's by 0.18 eV (about 5%) in one of 11 Å. The search for forms had one round unless the method says two, and it can miss a lower one, above all in a glass. After one round, a harder search put some charge over 0.1 eV lower in r²SCAN in 18 of 70 random defects, by 0.55 eV on average (19% of those formation energies) and up to 1.3. After two, a third round did so in 8 of 50 others, by 0.47 eV on average (23% of those formation energies) and up to 1.0. A state with fewer than two unpaired electrons had our DFT code's light search for lower electronic states, and its standard one lowered none of 180 such states. In 139 defects, VASP's r²SCAN levels on the same structures differed by 0.02 eV on average (0.8% of the first layer's HSE06 gap). In 73 cases drawn at random, a wider search from another seed found a passivated form over 0.1 eV lower in r²SCAN for 21, by up to 3.44 eV (74% of its binding energy). In 69 cases, VASP's r²SCAN binding energy on the same structures differed by 0.03 eV on average (0.5%).", "notes": ["No binding energy is given at the valence edge in HSE06 and HISS. There the passivated cell alone has put two holes into a further bond between the stack's own O atoms, as the oxides of Hf and In can by themselves, so that gain would pass for the passivant's doing. The two cells' effects on the gap may differ for the same reason.", "The lone interstitial: In HSE06's charge −1 it brings the new bonds Hf23–F268, Hf33–F268 and Hf36–F268. Charge +2 and +1 is lower in part of the gap, with holes in a new bond between two of the stack's anions beside the F.", "With the passivant: In HSE06's charge +2 the stack's own anions have bonded to each other (O122–O241), which takes two holes. A level that makes such a bond may be the stack's own, and the search reaches it beside only some defects."], "conventions": "Edges, levels and orbitals count from each functional's own valence edge of monoclinic HfO₂, where that layer comes nearest to the bare defect, though a lone interstitial inside that layer counts from the edge at its own place. A built-in field makes that edge vary with depth, which moves any energy that changes the charge. A binding energy is what it takes to remove the passivant, and a reaction energy is negative where passivation gives energy off. An energy at an edge or at mid-gap has the Fermi level there in monoclinic HfO₂, and each defect in its lowest held charge. Atoms keep their numbers in the clean stack, added ones follow those, and z runs across the layers. Each near atom is at its periodic image nearest the defect, so a bond may cross the cell's edge. An IAO charge is an atom's charge in our DFT code's intrinsic atomic orbitals.", "band_edges_eV": {"HSE06": {"monoclinic HfO₂": {"valence": 0.0, "conduction": 5.68}, "amorphous SiO₂": {"valence": -0.55, "conduction": 6.92}}, "HISS": {"monoclinic HfO₂": {"valence": 0.0, "conduction": 6.51}, "amorphous SiO₂": {"valence": -0.63, "conduction": 7.92}}, "TASK": {"monoclinic HfO₂": {"valence": 0.0, "conduction": 5.51}, "amorphous SiO₂": {"valence": -0.48, "conduction": 8.02}}, "r²SCAN": {"monoclinic HfO₂": {"valence": 0.0, "conduction": 4.58}, "amorphous SiO₂": {"valence": -0.45, "conduction": 5.91}}, "G₀W₀ from HSE06, in the bulk crystal, on HSE06's scale, with no like correction to the defect's levels": {"known_error": "G₀W₀'s edges aren't shown to be better than the hybrids'. It has no vertex terms or vibrations, its gap of Si is 1.41 eV, or 26% over the 1.12 measured at room temperature, and a start from r²SCAN made seven crystals' gaps 6 to 15% narrower.", "monoclinic HfO₂": {"valence": -0.84, "conduction": 5.76}}}, "binding_energy_eV": {"against 2 free F atoms": {"with both in charge +2": {"HSE06": 5.92, "HISS": 6.09}, "with both in charge +1": {"HSE06": 8.6, "HISS": 8.97, "r²SCAN": 9.34}, "with both in charge 0": {"HSE06": 11.01, "HISS": 11.38, "r²SCAN": 11.72}, "at the valence edge": {"r²SCAN": 6.53}, "at mid-gap": {"HSE06": 9.64, "HISS": 9.64, "r²SCAN": 10.75}, "at the conduction edge": {"HSE06": 10.23, "HISS": 10.47, "r²SCAN": 11.39}}, "against 2 separate atoms of interstitial F, as found at one place 3.4 Å into the monoclinic HfO₂": {"at the valence edge, with that as the fluoride ion": {"r²SCAN": 5.53}, "at mid-gap, with that as the fluoride ion": {"HSE06": 5.27, "r²SCAN": 5.17}, "at the conduction edge, with that as the fluoride ion": {"HSE06": 0.19, "r²SCAN": 1.23}, "at the valence edge, with that in its lowest charge, which in HSE06 is +2": {"r²SCAN": -0.8}}}, "reaction_energy_at_mid-gap_eV": {"exchanging atoms with F₂ molecules": {"HSE06": -8.08, "HISS": -8.34, "r²SCAN": -9.03}, "from 2 HF, giving off H₂": {"HSE06": -2.27, "HISS": -2.26, "r²SCAN": -3.4}}, "effect on the gap of monoclinic HfO₂": {"bare, it has a deep level in the gap; with the passivant, it has a deep level in the gap": ["HSE06", "HISS", "TASK", "r²SCAN"]}, "lowest_held_charges_as_the_Fermi_level_rises_through_that_gap": {"bare": {"HSE06": ["+2", "0", "−1", "−2"], "HISS": ["+2", "0", "−1", "−2"], "TASK": ["+2", "0", "−1", "−2"], "r²SCAN": ["+2", "0", "−1"]}, "passivated": {"HSE06": ["+2", "+1", "0"], "HISS": ["+2", "+1", "0"], "TASK": ["+2", "+1", "0"], "r²SCAN": ["+1", "0"]}}, "charge_transition_levels_eV": {"bare": {"+2/+1, which are never the lowest together in HSE06": {"HSE06": 3.6, "HISS": 4.18, "TASK": 3.42, "r²SCAN": 2.81}, "+2/0": {"HSE06": 3.53, "HISS": 4.13, "TASK": 3.35, "r²SCAN": 2.78}, "+1/0, which are never the lowest together in HSE06": {"HSE06": 3.46, "HISS": 4.08, "TASK": 3.27, "r²SCAN": 2.75}, "0/−1": {"HSE06": 5.09, "HISS": 5.83, "TASK": 4.77, "r²SCAN": 4.26}, "−1/−2": {"HSE06": 5.5, "HISS": 6.29, "TASK": 5.16, "r²SCAN": 4.69}}, "passivated": {"+2/+1": {"HSE06": 0.92, "HISS": 1.3, "TASK": 0.11}, "+1/0": {"HSE06": 1.05, "HISS": 1.67, "TASK": 0.27, "r²SCAN": 0.37}}}, "agreement_of_the_functionals": {"spread_of_the_binding_energy_at_mid-gap": "1.11 eV, or 12% of HSE06's binding energy", "all_give_the_reaction_with_the_elements_one_sign": true}, "bare_at_mid-gap_in_HSE06": [{"charge": "+2", "net_spin_moment_mu_B": 0, "atoms": [{"atom": "Hf49", "bonds_angstrom": {"O191": 1.901, "O124": 1.971, "O108": 2.008, "O141": 2.097, "O244": 2.294, "O146": 2.793}, "iao_charge": 1.6, "iao_charge_in_the_clean_stack": 1.58}, {"atom": "Hf33", "bonds_angstrom": {"O89": 1.999, "O92": 2.025, "O52": 2.064, "O108": 2.084, "O79": 2.129, "O70": 2.141}, "iao_charge": 1.51, "iao_charge_in_the_clean_stack": 1.54}, {"atom": "Hf42", "bonds_angstrom": {"O241": 1.881, "O122": 1.971, "O92": 2.028, "O244": 2.119, "O233": 2.146, "O109": 2.561}, "iao_charge": 1.53, "iao_charge_in_the_clean_stack": 1.53}, {"atom": "Hf38", "bonds_angstrom": {"O85": 1.946, "O97": 2.036, "O121": 2.07, "O79": 2.112, "O109": 2.125, "O61": 2.209}, "iao_charge": 1.52, "iao_charge_in_the_clean_stack": 1.54}, {"atom": "Hf43", "bonds_angstrom": {"O129": 1.985, "O93": 2.061, "O253": 2.061, "O111": 2.122, "O133": 2.231, "O141": 2.288}, "iao_charge": 1.62, "iao_charge_in_the_clean_stack": 1.63}, {"atom": "O108", "bonds_angstrom": {"Hf49": 2.008, "Hf33": 2.084, "Hf39": 2.38}, "bond_angles_degrees": [99.1, 103.7, 151.0], "iao_charge": -0.8, "iao_charge_in_the_clean_stack": -0.82}], "distances_across_the_defect_angstrom": {"Hf33–Hf42": 3.69, "Hf33–Hf38": 3.7, "Hf49–Hf42": 3.76, "Hf49–Hf33": 3.96, "Hf42–Hf38": 4.12, "Hf49–Hf38": 4.38}, "new_bonds_angstrom": {"Hf49–O146": 2.79}, "broken_bonds_angstrom": {"Hf43–O108": 3.3}, "largest_move_of_a_host_atom_angstrom": {"within 5 Å": 0.88, "beyond": 0.27}, "localised_orbitals": [{"eV": 5.16, "spin": "both", "filling": 0.0, "share_on_the_near_atoms": 0.73, "largest_shares": {"Hf42": 0.14, "Hf49": 0.13, "O108": 0.11, "O244": 0.07}}], "included_correction_for_periodic_images_eV": 0.12}], "passivated_in_HSE06": [{"charge": "+2", "net_spin_moment_mu_B": 0, "atoms": [{"atom": "F268", "bonds_angstrom": {"Hf49": 2.142, "Hf42": 2.29, "Hf38": 2.31, "Hf33": 2.389}, "bond_angles_degrees": [96.0, 99.2, 101.2, 106.1, 108.9, 139.0], "iao_charge": -0.45}, {"atom": "F269", "bonds_angstrom": {"Hf42": 2.073, "Hf49": 2.246}, "bond_angles_degrees": [99.4], "iao_charge": -0.51}, {"atom": "Hf49", "bonds_angstrom": {"O191": 1.94, "O124": 2.017, "O141": 2.07, "F268": 2.142, "F269": 2.246, "O108": 2.279, "O244": 2.316}, "iao_charge": 1.65, "iao_charge_in_the_clean_stack": 1.58}, {"atom": "Hf33", "bonds_angstrom": {"O89": 1.998, "O92": 2.058, "O52": 2.07, "O79": 2.171, "O70": 2.173, "O108": 2.199, "F268": 2.389}, "iao_charge": 1.57, "iao_charge_in_the_clean_stack": 1.54}, {"atom": "Hf42", "bonds_angstrom": {"O241": 2.031, "F269": 2.073, "O122": 2.102, "O244": 2.104, "O92": 2.116, "O233": 2.128, "O109": 2.234, "F268": 2.29}, "iao_charge": 1.58, "iao_charge_in_the_clean_stack": 1.53}, {"atom": "Hf38", "bonds_angstrom": {"O85": 1.967, "O97": 2.034, "O121": 2.077, "O79": 2.131, "O61": 2.206, "O109": 2.212, "F268": 2.31}, "iao_charge": 1.54, "iao_charge_in_the_clean_stack": 1.54}], "distances_across_the_defect_angstrom": {"Hf49–Hf42": 3.3, "Hf33–Hf42": 3.56, "Hf33–Hf38": 3.63, "Hf42–Hf38": 3.67, "Hf49–Hf33": 3.69, "Hf49–Hf38": 4.17}, "new_bonds_angstrom": {"Hf33–F268": 2.39, "Hf38–F268": 2.31, "Hf42–F268": 2.29, "Hf42–F269": 2.07, "Hf49–F268": 2.14, "Hf49–F269": 2.25, "O122–O241": 1.46, "O133–Si171": 1.92}, "largest_move_of_a_host_atom_angstrom": {"within 5 Å": 1.24, "beyond": 0.31}, "included_correction_for_periodic_images_eV": 0.19}, {"charge": "+1", "net_spin_moment_mu_B": 1, "atoms": [{"atom": "F268", "bonds_angstrom": {"Hf49": 2.128, "Hf38": 2.286, "Hf33": 2.333, "Hf42": 2.481}, "bond_angles_degrees": [94.9, 96.4, 103.1, 107.5, 109.0, 138.3], "iao_charge": -0.46}, {"atom": "F269", "bonds_angstrom": {"Hf42": 2.113, "Hf49": 2.175}, "bond_angles_degrees": [105.1], "iao_charge": -0.51}, {"atom": "Hf49", "bonds_angstrom": {"O191": 1.942, "O124": 2.033, "O141": 2.068, "F268": 2.128, "F269": 2.175, "O108": 2.296, "O244": 2.324}, "iao_charge": 1.65, "iao_charge_in_the_clean_stack": 1.58}, {"atom": "Hf33", "bonds_angstrom": {"O89": 2.003, "O92": 2.051, "O52": 2.089, "O70": 2.178, "O79": 2.18, "O108": 2.187, "F268": 2.333}, "iao_charge": 1.58, "iao_charge_in_the_clean_stack": 1.54}, {"atom": "Hf42", "bonds_angstrom": {"O122": 2.011, "O92": 2.085, "O241": 2.091, "F269": 2.113, "O244": 2.156, "O233": 2.164, "O109": 2.397, "F268": 2.481}, "iao_charge": 1.61, "iao_charge_in_the_clean_stack": 1.53}, {"atom": "Hf38", "bonds_angstrom": {"O85": 1.977, "O97": 2.043, "O121": 2.074, "O79": 2.14, "O109": 2.166, "O61": 2.223, "F268": 2.286}, "iao_charge": 1.54, "iao_charge_in_the_clean_stack": 1.54}, {"atom": "O241", "bonds_angstrom": {"Hf42": 2.091, "Hf47": 2.153}, "bond_angles_degrees": [132.1], "iao_charge": -0.4, "iao_charge_in_the_clean_stack": -0.69}], "distances_across_the_defect_angstrom": {"Hf49–Hf42": 3.41, "Hf33–Hf42": 3.59, "Hf33–Hf38": 3.62, "Hf49–Hf33": 3.63, "Hf42–Hf38": 3.85, "Hf49–Hf38": 4.12}, "new_bonds_angstrom": {"Hf33–F268": 2.33, "Hf38–F268": 2.29, "Hf42–F268": 2.48, "Hf42–F269": 2.11, "Hf49–F268": 2.13, "Hf49–F269": 2.18, "O133–Si171": 2.01}, "largest_move_of_a_host_atom_angstrom": {"within 5 Å": 0.85, "beyond": 0.22}, "hirshfeld_spins": {"O241": 0.82}, "hyperfine_couplings_MHz": [{"atom": "O241", "isotope": "O-17", "isotropic": -47.4, "principal_values": [-312.1, 84.7, 85.2]}, {"atom": "F269", "isotope": "F-19", "isotropic": 41.1, "principal_values": [8.1, 9.8, 105.4]}, {"atom": "O122", "isotope": "O-17", "isotropic": -11.2, "principal_values": [-32.3, -0.7, -0.7]}, {"atom": "O245", "isotope": "O-17", "isotropic": -10.3, "principal_values": [-30.3, -0.5, -0.1]}], "localised_orbitals": [{"eV": 2.51, "spin": "down", "filling": 0.0, "share_on_the_near_atoms": 0.87, "largest_shares": {"O241": 0.74}}], "included_correction_for_periodic_images_eV": 0.05}, {"charge": "0", "net_spin_moment_mu_B": 0, "atoms": [{"atom": "F268", "bonds_angstrom": {"Hf49": 2.116, "Hf38": 2.265, "Hf33": 2.286}, "bond_angles_degrees": [104.5, 109.5, 139.9], "iao_charge": -0.47}, {"atom": "F269", "bonds_angstrom": {"Hf42": 2.112, "Hf49": 2.125}, "bond_angles_degrees": [110.3], "iao_charge": -0.5}, {"atom": "Hf49", "bonds_angstrom": {"O191": 1.941, "O124": 2.031, "O141": 2.072, "F268": 2.116, "F269": 2.125, "O244": 2.322, "O108": 2.331}, "iao_charge": 1.64, "iao_charge_in_the_clean_stack": 1.58}, {"atom": "Hf33", "bonds_angstrom": {"O89": 2.007, "O92": 2.044, "O52": 2.106, "O108": 2.183, "O79": 2.199, "O70": 2.209, "F268": 2.286}, "iao_charge": 1.58, "iao_charge_in_the_clean_stack": 1.54}, {"atom": "Hf42", "bonds_angstrom": {"O241": 1.891, "O122": 2.044, "F269": 2.112, "O92": 2.128, "O233": 2.179, "O244": 2.181, "O109": 2.775}, "iao_charge": 1.57, "iao_charge_in_the_clean_stack": 1.53}, {"atom": "Hf38", "bonds_angstrom": {"O85": 1.982, "O97": 2.057, "O121": 2.077, "O109": 2.115, "O79": 2.144, "O61": 2.238, "F268": 2.265}, "iao_charge": 1.54, "iao_charge_in_the_clean_stack": 1.54}], "distances_across_the_defect_angstrom": {"Hf49–Hf42": 3.48, "Hf49–Hf33": 3.6, "Hf33–Hf38": 3.6, "Hf33–Hf42": 3.67, "Hf49–Hf38": 4.12, "Hf42–Hf38": 4.12}, "new_bonds_angstrom": {"Hf33–F268": 2.29, "Hf38–F268": 2.27, "Hf42–F269": 2.11, "Hf49–F268": 2.12, "Hf49–F269": 2.13, "O133–Si171": 2.04}, "largest_move_of_a_host_atom_angstrom": {"within 5 Å": 0.81, "beyond": 0.22}, "included_correction_for_periodic_images_eV": 0.0, "near_atoms_angstrom": {"F268": [-0.41, 0.59, -0.53], "F269": [0.58, -1.09, 0.96], "Hf49": [-1.43, -0.4, 1.03], "Hf42": [1.91, 0.55, 0.97], "Hf33": [0.39, -0.95, -2.02], "O92": [2.01, -0.2, -1.02], "O108": [-0.96, -1.96, -0.63], "O244": [0.12, 0.91, 2.16], "O191": [-2.28, 1.33, 1.3], "O109": [1.35, 2.68, -0.72], "Hf38": [-0.51, 2.52, -1.72], "O79": [-0.49, 0.81, -3.01], "O141": [-1.37, -2.17, 2.1], "O124": [-3.2, -0.99, 0.23], "O241": [2.89, -0.81, 1.86], "O97": [-2.5, 2.16, -1.34], "O121": [-0.88, 3.47, 0.09], "O233": [2.06, 2.48, 1.97], "O89": [1.36, -2.69, -2.28], "O70": [-1.29, -1.74, -3.21], "O122": [3.67, 1.25, 0.2], "Hf43": [-0.54, -3.8, 0.67], "O129": [1.47, -3.58, 0.58], "O81": [-3.29, -0.4, -2.42], "O52": [1.47, -0.57, -3.79], "Hf47": [3.17, -2.72, 1.58], "O61": [1.0, 2.92, -3.32], "O85": [-0.9, 4.33, -2.43]}}], "higher_forms_with_the_passivant": {"charge +1": {"r²SCAN": [{"eV_higher": 0.03, "net_spin_moment_mu_B": 1, "new_bonds_angstrom": {"Hf33–F268": 2.28, "Hf38–F268": 2.25, "Hf42–F268": 2.72, "Hf42–F269": 2.13, "Hf49–F268": 2.11, "Hf49–F269": 2.11}}, {"eV_higher": 0.47, "net_spin_moment_mu_B": 1, "new_bonds_angstrom": {"Hf33–F268": 2.3, "Hf38–F268": 2.34, "Hf42–F268": 2.61, "Hf42–F269": 1.93, "Hf49–F268": 2.1}}, {"eV_higher": 0.59, "net_spin_moment_mu_B": 1, "new_bonds_angstrom": {"Hf33–F268": 2.24, "Hf38–F268": 2.2, "Hf42–F268": 2.47, "Hf42–F269": 2.25, "Hf49–O146": 2.33, "Hf49–O242": 2.4, "Hf49–F269": 2.12, "O133–Si171": 1.86, "Si161–O249": 1.82}, "broken_bonds_angstrom": {"Hf49–O108": 3.34}}]}, "charge 0": {"r²SCAN": [{"eV_higher": 0.04, "net_spin_moment_mu_B": 0, "new_bonds_angstrom": {"Hf33–F268": 2.28, "Hf38–F268": 2.28, "Hf42–F269": 2.12, "Hf49–F268": 2.13, "Hf49–F269": 2.13, "O133–Si171": 1.98, "Si161–O249": 1.9}}, {"eV_higher": 0.19, "net_spin_moment_mu_B": 0, "new_bonds_angstrom": {"Hf33–F268": 2.33, "Hf38–F268": 2.38, "Hf42–F268": 2.34, "Hf43–F269": 2.04, "Hf49–F268": 2.23, "Hf49–F269": 2.32}, "broken_bonds_angstrom": {"Hf43–O141": 3.46}}, {"eV_higher": 0.53, "net_spin_moment_mu_B": 0, "new_bonds_angstrom": {"Hf33–F268": 2.28, "Hf38–F268": 2.31, "Hf42–F269": 2.08, "Hf46–F269": 2.31, "Hf49–F268": 2.09}}, {"eV_higher": 0.68, "net_spin_moment_mu_B": 0, "new_bonds_angstrom": {"Hf33–F268": 2.34, "Hf38–F268": 2.44, "Hf42–F268": 2.32, "Hf49–F268": 2.24, "Hf49–F269": 1.93, "O133–Si171": 1.8}, "broken_bonds_angstrom": {"Hf43–O133": 2.94}}, {"eV_higher": 0.88, "net_spin_moment_mu_B": 0, "new_bonds_angstrom": {"Hf25–F269": 2.38, "Hf33–F268": 2.3, "Hf35–F269": 2.26, "Hf38–F268": 2.47, "Hf38–F269": 2.19, "Hf42–F268": 2.24, "Hf49–O97": 2.3, "Hf49–F268": 2.12}}]}}, "charges_tried_and_not_held_with_the_passivant": {"r²SCAN": {"+4": "a hole lay in the stack's own filled states, wholly or in part", "+3": "a hole lay in the stack's own filled states, wholly or in part", "+2": "a hole lay in the stack's own filled states, wholly or in part"}}, "run_times": ["r²SCAN relaxation in our DFT code, 37 runs (266 to 268 atoms): 128 to 2,456 s each on 16 vCPUs (AMD EPYC, AMD EPYC 9755, AMD EPYC 9R45, Intel Xeon, Intel Xeon 6975P-C).", "search of the defect's forms with the learned potential PET-MAD, 6 runs (266 to 268 atoms): 150 to 327 s each on 16 vCPUs (AMD EPYC, Intel Xeon).", "r²SCAN single point with a search for lower states in our DFT code, 10 runs (266 to 268 atoms): 174 to 717 s each on 32 vCPUs (AMD EPYC, AMD EPYC 9755, Intel Xeon).", "r²SCAN rough single points on the proposed forms in our DFT code, 19 runs (266 to 268 atoms): 46 to 426 s each on 16 vCPUs (AMD EPYC, AMD EPYC 9755, AMD EPYC 9R45, Intel Xeon, Intel Xeon 6975P-C, Intel Xeon Platinum 8488C).", "relaxations with a learned potential, and not DFT, 22 runs (266 to 268 atoms): 4 to 20 s each on one shared H100.", "HSE06 relaxation in our DFT code, 13 runs (266 to 268 atoms): 351 to 1,674 s each on 32 vCPUs (AMD EPYC, AMD EPYC 9755, Intel Xeon).", "HSE06 single point with a search for lower states in our DFT code (267 atoms): 61 s on one H200.", "HSE06 single point with a search for lower states in our DFT code, 5 runs (266 atoms): 1,370 to 3,904 s each on 32 vCPUs (AMD EPYC, AMD EPYC 9755, Intel Xeon).", "HISS single point with a search for lower states in our DFT code, 5 runs (266 atoms): 1,601 to 4,091 s each on 32 vCPUs (AMD EPYC 9755, Intel Xeon).", "HISS single point with a search for lower states in our DFT code (267 atoms): 89 s on one H200.", "TASK single point with a search for lower states in our DFT code, 5 runs (266 atoms): 228 to 1,447 s each on 32 vCPUs (AMD EPYC, Intel Xeon).", "TASK single point with a search for lower states in our DFT code (267 atoms): 20 s on one H200.", "r²SCAN relaxation in our DFT code, 29 runs (267 to 268 atoms): 13 to 53 s each on one H100.", "r²SCAN single point with a search for lower states in our DFT code, 2 runs (268 atoms): 18 to 19 s each on one H100.", "HSE06 relaxation in our DFT code, 4 runs (268 atoms): 26 to 64 s each on one H100.", "HSE06 single point with a search for lower states in our DFT code, 7 runs (268 atoms): 61 to 78 s each on one H100.", "HISS single point with a search for lower states in our DFT code, 3 runs (268 atoms): 82 to 99 s each on one H100.", "TASK single point with a search for lower states in our DFT code, 3 runs (268 atoms): 19 to 25 s each on one H100."]}